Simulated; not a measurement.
{"formula": "ZrNi4Zn3", "space_group": "Pmma", "property": "optical response and colour of a metal", "method": {"name": "r²SCAN", "program": "dft", "known_error": "In our tests on 21 metals, its reflectance near 633 nm missed the measured one by 4 percentage points in the median, but by 19 to 28 in copper, TiN and AuAl₂, and in an earlier test by 38 in VN."}, "notes": ["The spectrum is that of independent particles, without local fields or spin–orbit coupling. The free electrons' damping isn't calculated, but taken as 0.1 eV. The transitions between bands are smeared by 0.1 eV, and their lifetimes, which would smooth peaks and dips, are left out.", "A reflectance is a flat surface's at normal incidence, and the colour is that of its mirror reflection in daylight. They and ε are means over polarisations. The film is free-standing and has that mean ε, and the sunlight is AM1.5G. The sphere is far smaller than the wavelength, and a value for a range is a mean over photon energy.", "The lowest plasmon is taken as the first energy at which ε₁ rises through zero with an ε₂ under 2, or under 5 if that zero is sharp. The strongest peak of energy loss can lie far higher. Over 8 eV ε₁ often grazes zero, so the plasmon can be many eV wide, and another zero could have counted. Its energy hasn't been tested against measurement."], "structure": {"cell": {"a": 8.425, "b": 5.568, "c": 4.35}, "sites": [["Zr", "2a", 0, 0, 0], ["Ni", "4h", 0, 0.2671, 0.5], ["Ni", "4k", 0.25, 0.2742, 0.1013], ["Zn", "2b", 0, 0.5, 0], ["Zn", "2e", 0.25, 0, 0.5508], ["Zn", "2f", 0.25, 0.5, 0.5979]], "relaxed_in": "r²SCAN", "starting_structure": "a guess, made by putting other elements into a known structure and scaling its cell"}, "values": {"unscreened_plasma_energy_of_free_electrons_eV": 3.31, "least_unscreened_plasma_energy_over_polarisations_eV": 2.09, "polarisation_of_plasmon_and_onset": "along a", "lowest_plasmon_eV": 14.23, "interband_onset_eV": null, "reflectance_percent": {"450 nm": 51, "550 nm": 54, "633 nm": 54, "650 nm": 55}, "permittivity_at_633_nm": {"ε1": -0.41, "ε2": 20}, "interband_ε2": {"0.5 eV": 82, "0.75 eV": 64, "1 eV": 46, "1.25 eV": 31, "1.5 eV": 26, "2 eV": 20, "3 eV": 16, "5 eV": 7.6}, "plasmonic_quality_−ε1/ε2_at_633_nm": 0.02, "colour_CIELAB": {"L*": 78, "a*": -1, "b*": 3, "C*": 3}, "sunlight_absorbed_by_an_opaque_piece_percent": 41, "daylight_through_a_10_nm_film_percent": 23, "width_of_hyperbolic_range_eV": 0.0, "absorption_of_a_small_sphere_in_water_um2_per_um3": {"400 to 700 nm": 14, "700 to 1350 nm": 4.9}, "mean_interband_ε2_from_800_to_2500_nm": 47}, "ground_state": {"method": "r²SCAN", "program": "dft", "energy_above_hull_meV_per_atom": 51, "magnetic_order": "none"}, "notes_on_the_results": {"notes": ["The free electrons' plasma energy is 3.31 eV (3.8 along a, 2.1 along b and 3.7 along c). The plasmon is given for light polarised along a, where the crystal conducts best. That polarisation's ε₁ first rises through zero at 0.57 eV, but with an ε₂ of 58 that is too damped to count as a plasmon. The lowest zero that is sharp, or has little loss, is the plasmon at 14.23 eV.", "For light polarised along a, the ε₂ of the transitions between bands is already over 1 at 0.3 eV, the lowest energy that is looked at, so no onset is given. A clear window, in which it stays under 1 just above the plasmon, is looked for only where the plasmon lies under 5 eV.", "At 633 nm, by axis, ε is −1.8 + 17i along a, −1.6 + 27i along b and 2.2 + 17i along c. Depending on the polarisation, it reflects 53% along a, 60% along b and 49% along c, a contrast of 11 points.", "The absorption of a small sphere of it in water has no strong, clear peak between 0.5 and 5 eV, but rises to 70 μm² per μm³ by 5 eV. The sphere's plasmon needs ε₁ near −3.5 and a small ε₂.", "From 1.86 eV to 3.47 eV, ε₁ is negative for one polarisation and positive for another, and that is the widest of several such stretches. But to count as hyperbolic it has to be larger in size than ε₂ in both, and no such range is 0.05 eV wide. Within that stretch it comes nearest at 2.55 eV, where ε is −1.7 + 15i along a, −3.6 + 17i along b and 3.9 + 18i along c."]}, "run_times": {"this_property": ["r²SCAN single point with independent-particle optics (16 atoms, 288 k-points, 144-point k-mesh for the optics, 237 bands, k·p interpolation between the k-points): 2.5 min on 4 vCPUs (AMD EPYC)."]}}